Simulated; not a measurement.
{"formula": "Cs2TcI5Cl", "space_group": "I4mm", "property": "refractive index and optical absorption", "method": {"name": "r²SCAN+rVV10 by independent particles, moved to HSE06's gap, without excitons, local fields, phonons or spin–orbit coupling", "program": "dft", "known_error": "We have no test on magnets, and in our tests on 54 other crystals with direct gaps over 1.2 eV, it missed the refractive index measured below the gap by 3% on average."}, "notes": ["In a magnet one shift for all transitions is crude, and those within an ion's own shell, which colour many such crystals, are missing. Its magnetic order, with its orbitals, has less symmetry than the given structure, and so adds to any difference between polarisations. Domains, or warmth, would average that part out. If p, d or f levels of I form a band edge, spin–orbit coupling mixes them, which can brighten a weak or forbidden transition, though not one that parity forbids, and can shrink the spread between polarisations.", "Spin–orbit coupling, which is left out, may change the gap and this spectrum.", "The onsets share the error of HSE06's gap. In our one test on a magnet of a 4d or 5d metal HSE06's gap was about 2 eV wider than the measured one, and in 44 magnetic insulators of 3d metals it missed by 0.7 eV on average.", "The remaining notes are on the crystal's structure and ground state.", "Without a U, the gap in r²SCAN+rVV10 of a compound with moments on an open d shell can be several times too narrow.", "With spin–orbit coupling a gap in r²SCAN+rVV10 is usually too narrow, so it needn't be nearer the real one than the gap without.", "r²SCAN+rVV10 can choose the wrong magnetic order, or give one to a crystal that really has none."], "caution": "Some of these results are doubtful; see the notes after them.", "structure": {"cell": {"a": 7.982, "c": 11.201}, "sites": [["Cs", "4b", 0, 0.5, 0], ["Tc", "2a", 0, 0, 0.2471], ["I", "2a", 0, 0, 0.4906], ["I", "8c", 0.2433, 0.2433, 0.2493], ["Cl", "2a", 0, 0, 0.0348]], "relaxed_in": "r²SCAN+rVV10", "starting_structure": "a calculated one from the Alexandria database"}, "values": {"refractive_index_at_long_wavelengths": 2.23, "electronic_permittivity": 4.96, "refractive_index_at_589_nm": 2.68, "refractive_index_at_589_nm_by_polarisation": {"across c": 2.78, "along c": 2.46}, "birefringence_at_long_wavelengths": 0.131, "birefringence_at_589_nm": 0.321, "abbe_number": null, "onset_of_direct_absorption_at_1_per_μm_eV": 2.05, "onset_above_band_gap_eV": 0.15, "onset_of_direct_absorption_at_10_per_μm_eV": 2.32, "direct_absorption_at_589_nm_per_μm": 1.3, "efficiency_of_an_ideal_solar_cell_0.5_μm_thick_by_direct_absorption_percent": 19.6}, "ground_state": {"method": "r²SCAN+rVV10", "program": "dft", "energy_above_hull_meV_per_atom": 16, "magnetic_order": "antiferromagnetic"}, "notes_on_the_results": {"notes": ["Every transition is moved up by 0.72 eV, which makes the least direct gap 1.91 eV, as in HSE06. That is also its band gap.", "The transition across r²SCAN+rVV10's least direct gap is forbidden or nearly so: its Kane energy 2|p|²/m is under 0.01 eV. The first transition at that point whose mean Kane energy is 1 eV or more lies 1.45 eV higher.", "Some polarisation reaches 1 per μm at 2.01 eV, and at 2.16 eV all of them do, a spread of 0.15 eV. By axis, it is first reached at 2.15 eV across c and 2.01 eV along c.", "Up to 9 eV, the mean ε₂, smoothed by 0.1 eV, has 6 peaks, of which the lowest in energy and the most prominent are 4.2 at 2.5 eV, 4.2 at 3.3 eV, 3.3 at 5.1 eV and 5.1 at 7.7 eV.", "Light of 589 nm lies above the direct gap, so the index there is the real part of a complex one, which we haven't tested and which can change fast with the wavelength. The mean index rises by 0.2154 from 656 to 486 nm, for an Abbe number of 7.8, which doesn't count, since the crystal absorbs at or near those wavelengths.", "Sunlight (AM1.5G) offers 16.8 mA/cm² above the band gap of 1.91 eV, of which a film 500 nm thick on a mirror, with no reflection at its front, absorbs 13.3. With only the radiative loss of a perfect absorber with that gap, a film's efficiency would be 19.6%.", "The order of its spins splits polarisations that the given structure makes alike, so the spread of the onsets is unsure, and the birefringence may owe something to that order."]}, "run_times": {"this_property": ["HSE06 single point with band energies (18 atoms, 16 k-points, bands at 4 k-points, spin-polarised): 2.3 min on 32 vCPUs (Intel Xeon).", "r²SCAN+rVV10 single point with independent-particle optics (18 atoms, 64 k-points, 254 bands, k·p interpolation between the k-points, spin-polarised): 3.9 min on 16 vCPUs (Intel Xeon).", "r²SCAN+rVV10 single point with independent-particle optics (18 atoms, 64 k-points, 1 k-point for the optics, 42 empty bands, spin-polarised): 2.2 min on 16 vCPUs (Intel Xeon).", "Together these used 2.8 vCPU-hours."]}}